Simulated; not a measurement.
{"formula": "Ba3Ga3NbSi2O14", "space_group": "P321", "property": "vacancy", "of": {"defect": "Ba vacancy", "charge": 0}, "method": {"name": "r²SCAN supercell, relaxed in a fixed cell", "program": "dft", "known_error": "In 25 pure metals the vacancy's energy was 0.3 eV from the measured one on average and up to 1.1 eV off, and five vacancies other than O's in compounds with a gap were 0.2 to 1.1 eV too low; no alloy or metallic compound was checked, and of magnetic compounds only two oxides, whose O vacancies were 0.3 and 0.9 eV too high."}, "notes": ["Only the neutral defect was calculated, though in a crystal with a gap a charged one may cost less.", "The remaining notes are on the crystal's structure and ground state.", "In a wide-gap oxide of Ti, V, Nb, Ta, Mo or W, the gap in r²SCAN is typically 0 to 15% below the measured edge of absorption, by our tests."], "caution": "Some of these results are doubtful; see the notes after them.", "values": {"formation_energy_with_its_atom_put_in_its_element_eV": null, "element_as": null, "change_of_net_moment_muB": null}, "structure": {"cell": {"a": 8.537, "c": 5.2}, "sites": [["Ba", "3e", 0.4305, 0, 0], ["Ga", "3f", 0.7438, 0, 0.5], ["Nb", "1a", 0, 0, 0], ["Si", "2d", "1/3", "2/3", 0.4805], ["O", "2d", "1/3", "2/3", 0.7872], ["O", "6g", 0.1096, 0.8925, 0.7737], ["O", "6g", 0.1758, 0.701, 0.3549]], "relaxed_in": "r²SCAN", "starting_structure": "a calculated one from the Materials Project"}, "ground_state": {"method": "r²SCAN", "program": "dft", "energy_above_hull_meV_per_atom": 0, "magnetic_order": "none"}, "notes_on_the_results": {"notes": ["Those differ slightly, which adds to the error of any difference between the runs, and can by itself fail a check.", "Its energy isn't settled. It changes the moments of atoms over 5.1 Å away by up to 0.6 μB, so either its own holes or electrons have settled far from it, or the whole supercell has turned magnetic. In a supercell of 69 atoms that repeats every 10.0 Å, the calculation gave 10.98 eV for the vacancy, against bcc Ba (space group Im-3m). The cell's net moment changed by 2.00 μB. A lone vacancy's energy in this crystal may be very different, so nothing here counts as a value. A learned potential (PET-OMat) gave DFT its first guess. Four further starting structures for DFT had a new bond between two of the vacancy's anions. Those gave no clearly lower form."]}, "run_times": {"this_property": ["The learned potential PET-OMat, relaxations of a supercell with a vacancy (68 atoms, 1 defect position): 79 s on 16 vCPUs (AMD EPYC).", "r²SCAN relaxation in a fixed cell, 9 runs (2×2×2 k-mesh): from 28 s (69 atoms, 6 steps) to 3.8 min (68 atoms, spin-polarised, 21 steps) on 16 vCPUs (AMD EPYC), summing to 13 min.", "r²SCAN single point, 16 runs (68 atoms): from 26 s (2×2×2 k-mesh, spin-polarised) to 90 s (3×3×3 k-mesh, spin-polarised) on 16 vCPUs (AMD EPYC), summing to 11 min.", "r²SCAN single point, 2 runs (23 atoms): 17 s (24 k-points) and 33 s (81 k-points) on 4 vCPUs (AMD EPYC).", "r²SCAN single point, 2 runs (68 atoms, 2×2×2 k-mesh, spin-polarised): 1.7 to 2.2 min each on 16 vCPUs (AMD EPYC).", "Together these used 8.0 vCPU-hours.", "Its runs, timed or not, include those on the perfect crystal, but not any shared ones behind its element's energy."]}}